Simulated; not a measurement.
{"formula": "Mo3Rh4", "space_group": "Immm", "property": "orbital make-up of the electronic states", "method": {"name": "r²SCAN, with Löwdin's projections of the states", "program": "our DFT code", "known_error": "In our tests on 61 crystals, our DFT code and VASP agreed within 0.05 eV on a centre and 1 point on a share nine times in ten, but another choice of orbitals often changes a share by 10 to 60% of itself, and typically moves a centre by 0.1 eV, or by 0.3 for an early metal's d and 0.7 for a metal's p."}, "notes": ["Our DFT code projects the states on free atoms' orbitals, made orthogonal by Löwdin's method, and our own script averages over energy, so counts and shares are approximate.", "A shell's centre is the mean energy of the middle 80% of its filled states, over all its element's atoms, and its marks are the means around their 10% and 90% points. Its count includes its share of the bonds, so a formally empty shell has one too.", "Energies are from the Fermi level, and states are counted down to −12 eV, or −17 for Mo 4d. A shell may have gaps between its marks, so its centre is a mean and needn't be a level. Weight in a distant band can pull a mark far out, and the centre too.", "Densities of states are of both spins, and are converged to about 5%, except beside narrow peaks and in dips. Those at the Fermi level are averaged over about 0.1 eV, so beside a steep edge they take in its tail.", "The rest of the states lies in shells that aren't named, such as most elements' outer s, or in no orbital, as between the atoms. Most metals' empty p shells aren't projected on, so their neighbours' counts and shares take in part of that weight."], "values": {"filled_shells": {"Mo 4d": {"electrons_per_atom": 5.1, "centre_eV": -2.8, "lower_mark_eV": -5.2, "upper_mark_eV": -0.5}, "Rh 4d": {"electrons_per_atom": 8.2, "centre_eV": -3.09, "lower_mark_eV": -5.2, "upper_mark_eV": -0.9}}, "states_at_the_fermi_level_per_eV_per_atom": 0.77, "mean_states_per_eV_per_atom_in_ranges_from_the_fermi_level": {"−1.5 to 0 eV": 1.08, "−0.3 to 0 eV": 0.92, "0 to 0.3 eV": 0.65, "0 to 1.5 eV": 0.84}, "shares_at_the_fermi_level_percent": {"Mo 4d": 48, "Rh 4d": 42, "the rest": 9}, "states_at_the_fermi_level_per_eV_per_atom_of_its_element": {"Mo 4d": 0.87, "Rh 4d": 0.57}}, "structure": {"cell": {"a": 2.728, "b": 3.856, "c": 19.171}, "sites": [["Mo", "2a", 0, 0, 0], ["Mo", "4i", 0, 0, 0.1447], ["Rh", "4i", 0, 0, 0.2881], ["Rh", "4i", 0, 0, 0.43]], "relaxed_in": "r²SCAN", "starting_structure": "a calculated one from the Alexandria database"}, "ground_state": {"method": "r²SCAN", "program": "our DFT code", "energy_above_hull_meV_per_atom": 44, "magnetic_order": "none"}, "notes_on_the_results": {"notes": ["Within 1.5 eV of the Fermi level the density of states, per eV and atom and averaged over about 0.1 eV, is highest (1.39) at the lower end of that range. Within 1.5 eV of the Fermi level it is lowest (0.56) at +0.35 eV."]}, "run_times": {"this_property": ["Our DFT code, r²SCAN single point with density of states (7 atoms, 13×13×13 k-mesh, 24×24×24 k-mesh for the density of states): 54 s on 16 vCPUs (AMD EPYC)."]}}